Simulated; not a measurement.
{"formula": "Ni4Cu2Zn", "space_group": "C2/m", "property": "magnetic ground state among collinear orders", "method": {"name": "r²SCAN", "program": "dft", "known_error": "On metals of V to Ni other than oxides and halides in our tests, it told rightly whether a magnet has a net moment or is an antiferromagnet in 82 of 96, made strong magnets' net moments 14% too large on average, and gave moments to 13 of 22 that have no magnetic order. Its competing phases and elements may have used any of our builds. Put on one zero, their energies agreed within 0.13 meV per atom in nine of ten, but about one magnetic run in fifty ended in another state."}, "notes": ["The moments are spins alone, and a site's is that within a sphere whose radius is about 0.4 of its atom's shortest bond.", "A label such as Ni1 counts that element's sites, in the structure's order.", "Moments that are too large can reverse the polarisation's sign, as they do in iron.", "In our tests r²SCAN made most magnetic metals' net moments too large, a few by over half. A weak moment can be several times too large, and even a large one may not be real."], "caution": "Some of these results are doubtful; see the notes after them.", "structure": {"cell": {"a": 7.874, "b": 3.537, "c": 5.599, "beta": 98.27}, "sites": [["Ni", "4i", 0.2843, 0, 0.8597], ["Ni", "4i", 0.4293, 0, 0.286], ["Cu", "4i", 0.1437, 0, 0.4308], ["Zn", "2a", 0, 0, 0]], "relaxed_in": "r²SCAN", "starting_structure": "a calculated one from the Alexandria database"}, "values": {"magnetic_order": "ferromagnetic", "kind_of_order_is_decided_in_this_method": false, "net_moment_μB_per_formula_unit": 1.4, "magnetisation_T": 0.21, "site_moments_μB": {"Ni1": 0.44, "Ni2": 0.35}, "spin_polarisation_at_fermi_level_percent": -46, "list_of_orders": [{"order": "parallel spins", "energy_meV_per_magnetic_atom": 0}, {"order": "spins opposed in none of the Ni1–Ni1 pairs at 2.48 Å, all of the Ni2–Ni2 pairs at 2.49 Å, none of the Ni1–Ni2 pairs at 2.50 Å and none of the Ni1–Ni1 pairs at 4.95 Å", "energy_meV_per_magnetic_atom": 2.3}, {"order": "spins opposed in half of the Ni1–Ni1 pairs at 2.48 Å, none of the Ni2–Ni2 pairs at 2.49 Å, 1/4 of the Ni1–Ni2 pairs at 2.50 Å and all of the Ni1–Ni1 pairs at 4.95 Å (0.3 μB on Ni)", "energy_meV_per_magnetic_atom": 10.5}]}, "ground_state": {"method": "r²SCAN", "program": "dft", "energy_above_hull_meV_per_atom": 48}, "notes_on_the_results": {"notes": ["By their coarse meshes of k-points, the list's energies can be several meV off.", "The polarisation is averaged over about 0.1 eV, and is negative since it favours the minority spin.", "The magnetic order is undecided, since the lowest states are too close to rank with confidence. One of them has opposed spins and no net moment, and the values are for another. DFT often gives a metal weak moments that the real one lacks, so this one's may not be real.", "This is the lowest state found from 28 collinear starts. The list's distances and energies, per Ni, are from rougher runs with fewer k-points, on the structure relaxed from parallel spins. With the two compared states relaxed and with the full k-points, the best other state lies 2.7 meV per Ni higher. The list leaves out further states, from +10.8 up."]}}